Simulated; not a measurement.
{"material": "amorphous Ti₀.₉Nd₀.₁O₁.₉₅ on InGaAs₂", "family": "amorphous insulators on silicon, germanium and other cubic channels", "design": {"channel": "InGaAs2", "host": "Ti", "guest": "Nd", "share": 0.1, "nitrogen": 0}, "what": "one periodic stack of amorphous Ti₀.₉Nd₀.₁O₁.₉₅ and InGaAs₂(001), with two interfaces", "formula": "Ga24In24Nd4Ti40As40O98", "method": "A stack is periodic, with two abrupt interfaces on InGaAs₂(001), and has no native oxide, interlayer, hydrogen or fixed charge. Both of the channel's faces end in Ga and In. The insulator has just enough extra anions to take the electrons of the faces' cut bonds. The channel is an unstrained, ordered cell of eight atoms, and not a random alloy. The insulator was melted and quenched between the faces by the learned potential PET-MAD, with every mass set to 25 u, under restraints that keep the channel whole, its back bonds free of anions, the anions apart and the film unpolarised. Then r²SCAN relaxed it for up to about eight steps at one k-point, with the channel's inner planes held, and lined up the two sides by the potentials at their atoms. The insulator's edges are medians over 6 cells of the glass alone, which PET-MAD quenched and r²SCAN relaxed. They are from PBE0 with 1/ε∞ of exact exchange, in one snapshot of PET-MAD's zero-point and 300 K vibrations. The channel's edges are HSE06's at r²SCAN's lattice, with the valence edge raised as spin–orbit coupling raises r²SCAN's. The code is our DFT code, but for the channel's lattice and spin–orbit shift and the glass's ε∞, which are VASP's.", "check_against_measurements": {"summary": "This method failed its check, against internal photoemission from one group on 12 channels and photoemission from seven groups on silicon. Between channels, a change in the insulator's conduction edge over the channel's valence edge was 0.68 eV off (root mean square), where 0.5 was allowed and predicting no change gives 0.70. A change of insulator was 0.69 eV off for electrons, against 0.64, and 0.87 for holes, against 0.92. Without silica, both were about twice as far off as predicting no change. Against internal photoemission, the conduction edges of insulators other than silica lay 0.5 eV too low on silicon, on average, and 0.5 eV too high on germanium. Barriers for holes were 0.7 eV too high on average, and Al₂O₃'s and HfO₂'s on silicon 0.9 to 2.3 eV too high. Nine of the alloy channels weren't compared, SiGe among them. The channel's gap, which the barrier for electrons subtracts, is unchecked, as are the density, the permittivity and the bonds.", "properties": {}}, "known_limit": "Where our DFT code holds a lanthanide's 4f shell in the core, it uses pslibrary's PAW files with an added f projector. That projector was set by agreement with VASP, so a repeat in VASP isn't wholly independent.", "caveats": ["The potential feels no long-range field, and it sets where the ions near the interface end up, and so the interface's dipole. Melting eight pairs again in r²SCAN moved their mean barriers by up to 0.7 eV, and the standard errors leave that out.", "A stack has a gap if r²SCAN gives it over 0.3 eV at its one k-point. The others are averaged in, and the mean is unsound if they are the majority.", "The learned potential treated Nd as La. DFT has Nd with its 4f shell in the core, so the edges leave out any 4f levels.", "By our own rule, a cell is partly crystallised if its cations' strongest Bragg peak is over half a perfect crystal's. Glassy ones have 0.15 to 0.4 of it, and some lie between.", "The hybrid's gaps of these glasses can miss those of real films by about 2 eV either way. Silica's is 9.9 eV against a measured 8.9 (Afanas'ev and Stesmans, 2000)."], "this_stack": {"electron_barrier_ev": 1.492, "hole_barrier_ev": 2.527, "r2scan_gap_at_one_k_point_ev": 1.111}, "mean_of_all_stacks": {"electron_barrier_ev": 1.483, "hole_barrier_ev": 2.534, "percent_with_a_gap": 100.0}, "partly_crystallised": false, "strongest_bragg_peak_of_the_cations": 0.252, "mean_atom_of_the_channel_faces": {"bonds_to_insulator_anions": 2.188, "bonds_to_insulator_cations": 0.062, "bonds_along_the_face": 0.0, "share_with_under_four_bonds": 0.0}, "largest_force_left_ev_angstrom": 0.461, "quench_ps": 13.8, "structure_from_learned_potential": {"lattice_angstrom": [[11.782, 0.0, 0.0], [0.0, 11.782, 0.0], [0.0, 0.0, 30.575]], "sites_fractional": [["Ga", 0.9844, 0.002, 0.4784], ["In", 0.2894, 0.2666, 0.4926], ["Ga", 0.9548, 0.4439, 0.4867], ["In", 0.3063, 0.785, 0.4884], ["Ga", 0.4902, 0.0397, 0.4869], ["In", 0.7343, 0.2229, 0.4699], ["Ga", 0.4901, 0.4944, 0.4844], ["In", 0.7029, 0.719, 0.4874], ["As", 0.1153, 0.3626, 0.4425], ["As", 0.3783, 0.1349, 0.4293], ["As", 0.1181, 0.8653, 0.4424], ["As", 0.3824, 0.6244, 0.4356], ["As", 0.6045, 0.3722, 0.4337], ["As", 0.886, 0.1187, 0.4245], ["As", 0.6035, 0.8686, 0.4341], ["As", 0.8738, 0.6135, 0.4425], ["Ga", 0.0052, 0.2527, 0.3852], ["In", 0.2429, 0.9945, 0.3872], ["Ga", 0.9988, 0.7406, 0.3904], ["In", 0.24, 0.4957, 0.389], ["Ga", 0.4973, 0.2497, 0.3827], ["In", 0.7403, 0.985, 0.3848], ["Ga", 0.5006, 0.7478, 0.3846], ["In", 0.7481, 0.4988, 0.3868], ["As", 0.1151, 0.125, 0.3372], ["As", 0.385, 0.375, 0.3372], ["As", 0.1151, 0.625, 0.3372], ["As", 0.385, 0.875, 0.3372], ["As", 0.6151, 0.125, 0.3372], ["As", 0.885, 0.375, 0.3372], ["As", 0.6151, 0.625, 0.3372], ["As", 0.885, 0.875, 0.3372], ["Ga", 0.0, 0.0, 0.289], ["In", 0.25, 0.25, 0.289], ["Ga", 0.0, 0.5, 0.289], ["In", 0.25, 0.75, 0.289], ["Ga", 0.5, 0.0, 0.289], ["In", 0.75, 0.25, 0.289], ["Ga", 0.5, 0.5, 0.289], ["In", 0.75, 0.75, 0.289], ["As", 0.1151, 0.375, 0.2408], ["As", 0.385, 0.125, 0.2408], ["As", 0.1151, 0.875, 0.2408], ["As", 0.385, 0.625, 0.2408], ["As", 0.6151, 0.375, 0.2408], ["As", 0.885, 0.125, 0.2408], ["As", 0.6151, 0.875, 0.2408], ["As", 0.885, 0.625, 0.2408], ["Ga", 0.0, 0.25, 0.1927], ["In", 0.25, 0.0, 0.1927], ["Ga", 0.0, 0.75, 0.1927], ["In", 0.25, 0.5, 0.1927], ["Ga", 0.5, 0.25, 0.1927], ["In", 0.75, 0.0, 0.1927], ["Ga", 0.5, 0.75, 0.1927], ["In", 0.75, 0.5, 0.1927], ["As", 0.1151, 0.125, 0.1445], ["As", 0.385, 0.375, 0.1445], ["As", 0.1151, 0.625, 0.1445], ["As", 0.385, 0.875, 0.1445], ["As", 0.6151, 0.125, 0.1445], ["As", 0.885, 0.375, 0.1445], ["As", 0.6151, 0.625, 0.1445], ["As", 0.885, 0.875, 0.1445], ["Ga", 0.9978, 0.0073, 0.0976], ["In", 0.2494, 0.2505, 0.0947], ["Ga", 0.9908, 0.5071, 0.0951], ["In", 0.2475, 0.7506, 0.0947], ["Ga", 0.5061, 0.9977, 0.097], ["In", 0.7443, 0.2564, 0.0934], ["Ga", 0.4939, 0.5057, 0.0984], ["In", 0.749, 0.7484, 0.0945], ["As", 0.109, 0.3844, 0.0499], ["As", 0.3934, 0.1218, 0.0507], ["As", 0.1166, 0.8896, 0.0506], ["As", 0.3763, 0.616, 0.0461], ["As", 0.603, 0.3941, 0.0479], ["As", 0.8844, 0.1259, 0.0465], ["As", 0.6106, 0.8697, 0.045], ["As", 0.876, 0.6299, 0.0395], ["Ga", 0.0145, 0.2464, 0.0023], ["In", 0.2756, 0.9813, 0.0004], ["Ga", 0.0078, 0.7668, 0.0014], ["In", 0.2392, 0.4933, 0.995], ["Ga", 0.4671, 0.2788, 0.0039], ["In", 0.7829, 0.965, 0.0022], ["Ga", 0.4761, 0.7507, 0.9981], ["In", 0.6975, 0.5392, 0.991], ["Ti", 0.3626, 0.7321, 0.8417], ["O", 0.3019, 0.2271, 0.7355], ["O", 0.5599, 0.2977, 0.9574], ["O", 0.1365, 0.6956, 0.886], ["O", 0.4798, 0.2537, 0.5923], ["Ti", 0.9661, 0.9114, 0.9077], ["O", 0.8019, 0.9829, 0.593], ["O", 0.8516, 0.9584, 0.5067], ["O", 0.1383, 0.1542, 0.7869], ["O", 0.1156, 0.3295, 0.6947], ["O", 0.6997, 0.4008, 0.6871], ["Ti", 0.2989, 0.5187, 0.7831], ["Ti", 0.8461, 0.3358, 0.5679], ["O", 0.4147, 0.4294, 0.7616], ["O", 0.6104, 0.8708, 0.8927], ["O", 0.5647, 0.7815, 0.6857], ["O", 0.6061, 0.3827, 0.8654], ["O", 0.3258, 0.3249, 0.9808], ["Ti", 0.2473, 0.7978, 0.7485], ["O", 0.3559, 0.7385, 0.5541], ["Ti", 0.6425, 0.2847, 0.9095], ["O", 0.6946, 0.0292, 0.9517], ["O", 0.2927, 0.3139, 0.8172], ["O", 0.9885, 0.2377, 0.5863], ["O", 0.9134, 0.4631, 0.7201], ["O", 0.57, 0.7246, 0.5923], ["O", 0.7003, 0.0578, 0.8297], ["Ti", 0.2512, 0.2055, 0.948], ["O", 0.2594, 0.0625, 0.5864], ["O", 0.3998, 0.3995, 0.52], ["Nd", 0.6374, 0.1826, 0.6557], ["O", 0.2085, 0.7617, 0.8087], ["O", 0.1015, 0.5504, 0.6702], ["O", 0.9956, 0.8538, 0.6596], ["Ti", 0.8652, 0.5731, 0.5806], ["O", 0.1223, 0.7704, 0.7159], ["O", 0.402, 0.141, 0.5236], ["O", 0.9712, 0.536, 0.9043], ["O", 0.9732, 0.667, 0.6018], ["O", 0.2152, 0.4986, 0.9283], ["O", 0.5935, 0.149, 0.8913], ["Ti", 0.0435, 0.0278, 0.8025], ["O", 0.4963, 0.2876, 0.6963], ["O", 0.6464, 0.8534, 0.5348], ["O", 0.5802, 0.6721, 0.9594], ["Ti", 0.2981, 0.6592, 0.6022], ["Nd", 0.7613, 0.8184, 0.6524], ["O", 0.35, 0.8236, 0.7019], ["Ti", 0.5803, 0.4238, 0.7295], ["O", 0.8397, 0.9175, 0.7175], ["O", 0.335, 0.0849, 0.9501], ["O", 0.4096, 0.8825, 0.6202], ["Ti", 0.0628, 0.7779, 0.8332], ["O", 0.6744, 0.4848, 0.7725], ["Ti", 0.3998, 0.3905, 0.5842], ["O", 0.7097, 0.1321, 0.7355], ["O", 0.1335, 0.1599, 0.9822], ["Ti", 0.4181, 0.1079, 0.5819], ["O", 0.8931, 0.6648, 0.6836], ["O", 0.9348, 0.7833, 0.8813], ["Ti", 0.674, 0.0131, 0.8955], ["O", 0.5714, 0.2999, 0.7813], ["Ti", 0.6041, 0.7182, 0.8974], ["O", 0.4281, 0.1007, 0.6515], ["Ti", 0.358, 0.2274, 0.6761], ["O", 0.4199, 0.85, 0.8051], ["O", 0.9623, 0.2133, 0.7309], ["Ti", 0.8832, 0.3913, 0.9134], ["O", 0.7411, 0.4469, 0.5684], ["O", 0.825, 0.4664, 0.8489], ["O", 0.7668, 0.2514, 0.8084], ["O", 0.9665, 0.4712, 0.548], ["O", 0.5012, 0.6688, 0.8584], ["Nd", 0.1158, 0.3982, 0.612], ["O", 0.4864, 0.9895, 0.729], ["Ti", 0.9862, 0.8785, 0.722], ["Ti", 0.4949, 0.9225, 0.6739], ["O", 0.2534, 0.9558, 0.7612], ["O", 0.4655, 0.1231, 0.7979], ["O", 0.206, 0.2166, 0.8907], ["Ti", 0.0311, 0.6962, 0.6559], ["O", 0.7405, 0.6642, 0.8831], ["O", 0.0412, 0.0229, 0.7253], ["Ti", 0.8815, 0.6105, 0.8644], ["O", 0.133, 0.69, 0.9773], ["O", 0.5354, 0.5577, 0.7095], ["Ti", 0.8503, 0.145, 0.8467], ["O", 0.0949, 0.4004, 0.8524], ["Ti", 0.869, 0.0979, 0.7276], ["O", 0.5106, 0.488, 0.5949], ["Ti", 0.7257, 0.9812, 0.5383], ["O", 0.9133, 0.8696, 0.9672], ["Ti", 0.1235, 0.136, 0.5656], ["O", 0.5857, 0.5893, 0.5161], ["O", 0.808, 0.2542, 0.8923], ["O", 0.6296, 0.9772, 0.6577], ["O", 0.2844, 0.5669, 0.8403], ["Ti", 0.4001, 0.2733, 0.7798], ["O", 0.8501, 0.0154, 0.8891], ["O", 0.8474, 0.116, 0.6652], ["Ti", 0.445, 0.6814, 0.6997], ["O", 0.0147, 0.8645, 0.7836], ["Nd", 0.1981, 0.9405, 0.6444], ["O", 0.4262, 0.9051, 0.5113], ["O", 0.268, 0.5131, 0.5853], ["O", 0.1587, 0.4904, 0.7639], ["O", 0.778, 0.6609, 0.5473], ["Ti", 0.1478, 0.2614, 0.8408], ["O", 0.2026, 0.2738, 0.5546], ["O", 0.7442, 0.6018, 0.6275], ["O", 0.0023, 0.1667, 0.848], ["O", 0.3291, 0.793, 0.8911], ["O", 0.6439, 0.0878, 0.5013], ["O", 0.3096, 0.3337, 0.6361], ["Ti", 0.4022, 0.9835, 0.777], ["O", 0.0821, 0.0822, 0.5144], ["O", 0.202, 0.1284, 0.6765], ["O", 0.1217, 0.8963, 0.9353], ["Ti", 0.8193, 0.4986, 0.6736], ["O", 0.7725, 0.2104, 0.5897], ["O", 0.0643, 0.9452, 0.8548], ["O", 0.7557, 0.4341, 0.9403], ["Ti", 0.8961, 0.1039, 0.6102], ["Ti", 0.2103, 0.7762, 0.9351], ["O", 0.3428, 0.8205, 0.9766], ["O", 0.9673, 0.3269, 0.9542], ["O", 0.0413, 0.0397, 0.6063], ["Ti", 0.1471, 0.5361, 0.8808], ["Ti", 0.4878, 0.8494, 0.5679], ["O", 0.3819, 0.6334, 0.6507], ["Ti", 0.6395, 0.1529, 0.7885], ["O", 0.1799, 0.7407, 0.6223], ["O", 0.9822, 0.6482, 0.8206], ["Ti", 0.6269, 0.5861, 0.5781], ["O", 0.5375, 0.0109, 0.5744], ["O", 0.8961, 0.0591, 0.7912], ["O", 0.8988, 0.4367, 0.6277], ["Ti", 0.7031, 0.3966, 0.8191], ["Ti", 0.0655, 0.4628, 0.7172], ["O", 0.8559, 0.3191, 0.5065], ["Ti", 0.1274, 0.1847, 0.7233], ["O", 0.3436, 0.6519, 0.7534]]}, "structure_after_r2scan": {"lattice_angstrom": [[11.782, 0.0, 0.0], [0.0, 11.782, 0.0], [0.0, 0.0, 30.575]], "sites_fractional": [["Ga", 0.9922, 0.0104, 0.4797], ["In", 0.2974, 0.2607, 0.4927], ["Ga", 0.9618, 0.4445, 0.4883], ["In", 0.3208, 0.7864, 0.4907], ["Ga", 0.502, 0.0345, 0.4856], ["In", 0.7409, 0.2217, 0.4716], ["Ga", 0.4946, 0.4908, 0.4834], ["In", 0.7146, 0.718, 0.4886], ["As", 0.1192, 0.3593, 0.4433], ["As", 0.3827, 0.1304, 0.4295], ["As", 0.1211, 0.8637, 0.4449], ["As", 0.3861, 0.6249, 0.4361], ["As", 0.6091, 0.3685, 0.4338], ["As", 0.8895, 0.1194, 0.4246], ["As", 0.608, 0.8661, 0.4353], ["As", 0.881, 0.6128, 0.4433], ["Ga", 0.0072, 0.2547, 0.3853], ["In", 0.2419, 0.993, 0.3881], ["Ga", 0.0018, 0.7433, 0.3906], ["In", 0.2405, 0.4958, 0.3899], ["Ga", 0.4982, 0.2491, 0.3829], ["In", 0.7416, 0.9864, 0.3854], ["Ga", 0.5022, 0.7487, 0.385], ["In", 0.7504, 0.5002, 0.3876], ["As", 0.1151, 0.125, 0.3372], ["As", 0.385, 0.375, 0.3372], ["As", 0.1151, 0.625, 0.3372], ["As", 0.385, 0.875, 0.3372], ["As", 0.6151, 0.125, 0.3372], ["As", 0.885, 0.375, 0.3372], ["As", 0.6151, 0.625, 0.3372], ["As", 0.885, 0.875, 0.3372], ["Ga", 0.0, 0.0, 0.289], ["In", 0.25, 0.25, 0.289], ["Ga", 0.0, 0.5, 0.289], ["In", 0.25, 0.75, 0.289], ["Ga", 0.5, 0.0, 0.289], ["In", 0.75, 0.25, 0.289], ["Ga", 0.5, 0.5, 0.289], ["In", 0.75, 0.75, 0.289], ["As", 0.1151, 0.375, 0.2408], ["As", 0.385, 0.125, 0.2408], ["As", 0.1151, 0.875, 0.2408], ["As", 0.385, 0.625, 0.2408], ["As", 0.6151, 0.375, 0.2408], ["As", 0.885, 0.125, 0.2408], ["As", 0.6151, 0.875, 0.2408], ["As", 0.885, 0.625, 0.2408], ["Ga", 0.0, 0.25, 0.1927], ["In", 0.25, 0.0, 0.1927], ["Ga", 0.0, 0.75, 0.1927], ["In", 0.25, 0.5, 0.1927], ["Ga", 0.5, 0.25, 0.1927], ["In", 0.75, 0.0, 0.1927], ["Ga", 0.5, 0.75, 0.1927], ["In", 0.75, 0.5, 0.1927], ["As", 0.1151, 0.125, 0.1445], ["As", 0.385, 0.375, 0.1445], ["As", 0.1151, 0.625, 0.1445], ["As", 0.385, 0.875, 0.1445], ["As", 0.6151, 0.125, 0.1445], ["As", 0.885, 0.375, 0.1445], ["As", 0.6151, 0.625, 0.1445], ["As", 0.885, 0.875, 0.1445], ["Ga", 0.9981, 0.006, 0.0969], ["In", 0.2506, 0.249, 0.095], ["Ga", 0.9925, 0.5065, 0.0941], ["In", 0.2475, 0.7506, 0.0941], ["Ga", 0.5062, 0.9976, 0.0957], ["In", 0.7465, 0.2548, 0.093], ["Ga", 0.4961, 0.5041, 0.0974], ["In", 0.748, 0.7505, 0.0934], ["As", 0.1118, 0.3812, 0.0489], ["As", 0.3906, 0.119, 0.0495], ["As", 0.1175, 0.8901, 0.0494], ["As", 0.3787, 0.6164, 0.0455], ["As", 0.6069, 0.3921, 0.0466], ["As", 0.8869, 0.1248, 0.0452], ["As", 0.6135, 0.874, 0.0418], ["As", 0.8778, 0.6312, 0.039], ["Ga", 0.0198, 0.2418, 0.0009], ["In", 0.2696, 0.9838, 0.9965], ["Ga", 0.0076, 0.7695, 1.0], ["In", 0.2525, 0.4819, 0.9954], ["Ga", 0.4763, 0.27, 0.003], ["In", 0.7854, 0.9705, 0.9969], ["Ga", 0.4776, 0.7517, 0.9967], ["In", 0.7013, 0.5414, 0.9914], ["Ti", 0.3739, 0.7189, 0.8408], ["O", 0.3068, 0.2269, 0.7311], ["O", 0.5726, 0.2737, 0.9569], ["O", 0.1424, 0.6931, 0.8838], ["O", 0.4875, 0.2467, 0.596], ["Ti", 0.9802, 0.909, 0.905], ["O", 0.8088, 0.9718, 0.5997], ["O", 0.8664, 0.9863, 0.5153], ["O", 0.1467, 0.1553, 0.7868], ["O", 0.1195, 0.3363, 0.69], ["O", 0.7068, 0.3666, 0.6851], ["Ti", 0.3068, 0.4944, 0.785], ["Ti", 0.8545, 0.3283, 0.5695], ["O", 0.4324, 0.4211, 0.7588], ["O", 0.6238, 0.8649, 0.8933], ["O", 0.5775, 0.7782, 0.6893], ["O", 0.6051, 0.3653, 0.8626], ["O", 0.3384, 0.3214, 0.9779], ["Ti", 0.2585, 0.7769, 0.7482], ["O", 0.3851, 0.7266, 0.554], ["Ti", 0.6367, 0.2572, 0.9049], ["O", 0.7125, 0.0441, 0.9443], ["O", 0.2963, 0.3332, 0.8098], ["O", 0.9985, 0.233, 0.5835], ["O", 0.9188, 0.4803, 0.7142], ["O", 0.5969, 0.7191, 0.5946], ["O", 0.7166, 0.0451, 0.8262], ["Ti", 0.2599, 0.2059, 0.9448], ["O", 0.2756, 0.0589, 0.5822], ["O", 0.4085, 0.394, 0.5198], ["Nd", 0.656, 0.1735, 0.6568], ["O", 0.2146, 0.7495, 0.8077], ["O", 0.1083, 0.5511, 0.6626], ["O", 0.0582, 0.8687, 0.6588], ["Ti", 0.8792, 0.5702, 0.5843], ["O", 0.1453, 0.7395, 0.714], ["O", 0.422, 0.1413, 0.5235], ["O", 0.9813, 0.5272, 0.9031], ["O", 0.9783, 0.6764, 0.6027], ["O", 0.2224, 0.4972, 0.9293], ["O", 0.5836, 0.1273, 0.8832], ["Ti", 0.0796, 0.0051, 0.7912], ["O", 0.5043, 0.276, 0.6932], ["O", 0.6668, 0.8531, 0.5348], ["O", 0.5823, 0.6702, 0.9587], ["Ti", 0.3206, 0.6499, 0.6015], ["Nd", 0.7584, 0.8141, 0.654], ["O", 0.3665, 0.8278, 0.7055], ["Ti", 0.5798, 0.4098, 0.7286], ["O", 0.8567, 0.9261, 0.7094], ["O", 0.3405, 0.0838, 0.9466], ["O", 0.4311, 0.8748, 0.6206], ["Ti", 0.0684, 0.771, 0.8294], ["O", 0.6768, 0.4617, 0.7721], ["Ti", 0.404, 0.3843, 0.5836], ["O", 0.7332, 0.1231, 0.7313], ["O", 0.1406, 0.1596, 0.9788], ["Ti", 0.4358, 0.1021, 0.5805], ["O", 0.9291, 0.7227, 0.6884], ["O", 0.9452, 0.78, 0.8795], ["Ti", 0.6843, 0.0067, 0.8895], ["O", 0.5726, 0.268, 0.7772], ["Ti", 0.6124, 0.7118, 0.8974], ["O", 0.4253, 0.0817, 0.6518], ["Ti", 0.3665, 0.2199, 0.6727], ["O", 0.4213, 0.8436, 0.8046], ["O", 0.9781, 0.22, 0.73], ["Ti", 0.8805, 0.3834, 0.9127], ["O", 0.7442, 0.4416, 0.5733], ["O", 0.8294, 0.4608, 0.8493], ["O", 0.7806, 0.2441, 0.8054], ["O", 0.9767, 0.4716, 0.5496], ["O", 0.5177, 0.6636, 0.8554], ["Nd", 0.1253, 0.3892, 0.6118], ["O", 0.4983, 0.9967, 0.7326], ["Ti", 0.9892, 0.851, 0.7146], ["Ti", 0.505, 0.9219, 0.6793], ["O", 0.2427, 0.9464, 0.7639], ["O", 0.4269, 0.1147, 0.8013], ["O", 0.2222, 0.2265, 0.8867], ["Ti", 0.0668, 0.7085, 0.6502], ["O", 0.7502, 0.6585, 0.8855], ["O", 0.0543, 0.0247, 0.7254], ["Ti", 0.8906, 0.6065, 0.8651], ["O", 0.1304, 0.6968, 0.9738], ["O", 0.5544, 0.5476, 0.7061], ["Ti", 0.8735, 0.1417, 0.8445], ["O", 0.1125, 0.4125, 0.8465], ["Ti", 0.898, 0.0926, 0.7261], ["O", 0.5119, 0.4881, 0.593], ["Ti", 0.7318, 0.988, 0.5439], ["O", 0.9201, 0.8726, 0.9636], ["Ti", 0.1367, 0.1335, 0.5636], ["O", 0.5936, 0.5839, 0.5158], ["O", 0.7967, 0.2482, 0.8911], ["O", 0.6394, 0.9754, 0.662], ["O", 0.2991, 0.5632, 0.8387], ["Ti", 0.4042, 0.2592, 0.7775], ["O", 0.8717, 0.0151, 0.885], ["O", 0.8721, 0.1257, 0.6631], ["Ti", 0.4606, 0.6726, 0.7026], ["O", 0.0241, 0.8481, 0.7762], ["Nd", 0.2327, 0.9473, 0.6419], ["O", 0.4385, 0.9059, 0.5152], ["O", 0.2763, 0.5077, 0.585], ["O", 0.1708, 0.4936, 0.7581], ["O", 0.7866, 0.648, 0.5496], ["Ti", 0.153, 0.2682, 0.8383], ["O", 0.2173, 0.2735, 0.5556], ["O", 0.7717, 0.5923, 0.6359], ["O", 0.0034, 0.2104, 0.8525], ["O", 0.3421, 0.7731, 0.8917], ["O", 0.6521, 0.086, 0.5018], ["O", 0.3146, 0.3313, 0.635], ["Ti", 0.395, 0.9756, 0.7766], ["O", 0.1027, 0.092, 0.5097], ["O", 0.2048, 0.1301, 0.6726], ["O", 0.134, 0.9019, 0.9309], ["Ti", 0.8181, 0.4659, 0.6702], ["O", 0.7803, 0.1973, 0.5866], ["O", 0.078, 0.9362, 0.847], ["O", 0.7665, 0.4449, 0.9405], ["Ti", 0.9107, 0.0951, 0.6086], ["Ti", 0.2165, 0.7748, 0.9334], ["O", 0.3438, 0.8215, 0.9752], ["O", 0.9652, 0.3167, 0.9529], ["O", 0.0561, 0.0348, 0.6014], ["Ti", 0.1509, 0.5355, 0.8822], ["Ti", 0.5091, 0.8418, 0.5702], ["O", 0.3915, 0.6322, 0.6535], ["Ti", 0.6678, 0.1432, 0.7838], ["O", 0.2035, 0.742, 0.6167], ["O", 0.9823, 0.6415, 0.8191], ["Ti", 0.6372, 0.574, 0.5749], ["O", 0.5617, 0.0085, 0.5762], ["O", 0.9284, 0.0634, 0.7917], ["O", 0.9109, 0.4156, 0.6254], ["Ti", 0.713, 0.3853, 0.8209], ["Ti", 0.0751, 0.4705, 0.7119], ["O", 0.8603, 0.3233, 0.5077], ["Ti", 0.1343, 0.1847, 0.7215], ["O", 0.3609, 0.6418, 0.7532]]}, "definitions": "The barrier for holes is the channel's valence edge less the insulator's, and that for electrons is the insulator's conduction edge less the channel's. By our own rule, the glass's valence edge passes over one filled level for every 20 anions, which in oxides usually puts it 0.2 to 0.7 eV under the highest, and with nitrogen can put it further. Its conduction edge passes over up to as many empty levels that are spread over fewer than ten atoms.", "run_times": ["r²SCAN and HSE06 on the channel's crystal in our DFT code (8 atoms): 279 s on 16 vCPUs (AMD EPYC).", "melt, quench and vibrations of the glass with PET-MAD, 6 runs (103 atoms): 1,060 to 2,554 s each on 4 vCPUs (AMD EPYC, Intel Xeon).", "r²SCAN relaxation of the glass in our DFT code, 6 runs (103 atoms): 298 to 1,208 s each on 16 vCPUs (AMD EPYC, Intel Xeon).", "levels of the glass in our DFT code, once with HSE06 and twice with dielectric-dependent PBE0, 6 runs (103 atoms): 319 to 712 s each on 16 vCPUs (AMD EPYC, Intel Xeon).", "melt and quench of the insulator on the channel with PET-MAD, 10 runs (230 atoms): 731 to 1,534 s each on 16 vCPUs (AMD EPYC, Intel Xeon).", "r²SCAN relaxation of the stack in our DFT code, 10 runs (230 atoms): 352 to 694 s each on 16 vCPUs (Intel Xeon)."]}